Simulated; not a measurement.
{"material": "amorphous SiO₂/largely crystalline HfO₂ with an oxide layer of 75% Ta and 25% Ba", "family": "dipole layers between amorphous silica and largely crystalline hafnia", "design": {"dopant": "Ta", "codopant": "Ba", "share": 25}, "added_cations_1e14_per_cm2": {"Ba": 1.81, "Ta": 5.44}, "method": "Learned potentials made this structure. NEP89 quenched the two films, and PET-MAD relaxed them, and then, with every mass set to 25 u, melted the middle of the stack at 5000 K, held it at 3200 K for 4.5 ps, cooled it to 1400 K in 9 ps and then to 100 K, and relaxed it. r²SCAN at 500 eV (PAW, Γ point, dipole correction) then relaxed it for up to 12 steps, towards 0.12 eV/Å. Atoms tagged 0 stayed where the potentials put them, and those tagged 2 moved as one body. The undoped stacks' and crystalline oxides' values were calculated beforehand in the DFT code, with the same PAW files. A threshold shift is the vacuum step of a blank, which is the same stack with a layer of HfO₂, less this stack's.", "check_against_measurements": "This method missed its check: for six elements, differences between mean shifts were 0.32 V off, where 0.25 was allowed and predicting no change gives 0.44. That supports a large change's direction, and not its size. The other quantities are unchecked. No measured shift was compared for Ba.", "limits": "There is no silicon channel, gate metal or fixed charge, and the layer was put at the interface by hand. The potentials have no explicit long-range electrostatics. PET-MAD's energies favour large dipoles more than r²SCAN's do, so it probably exaggerates differences between layers. The slab's free faces can set its gap. The melt's height is fixed by an assumed volume for each oxide, which the added thickness mostly repeats.", "note": "This is one small glass. Its step scatters from glass to glass by 0.6 to 1.2 V, depending on the layer, so only the mean of many is a prediction. A state's shares are as the DFT code divides it among the atoms, and another division would give other shares.", "zero_of_the_shifts": "The blank only adds HfO₂ to HfO₂, which should shift nothing, yet its vacuum step lies 0.26 ± 0.05 V from that of the stack with no layer, for an unknown cause. So the zero of these shifts is unsure by about that much, and those from the blank were mostly more negative than the measured ones.", "threshold_shift_of_all_cells_V": {"mean": -0.51, "standard_error": 0.082, "cells": 127, "mean_from_the_stack_with_no_layer": -0.246}, "r2SCAN": {"vacuum_step_hafnia_less_silica_eV": -1.123, "slab_gap_eV": 4.155, "highest_filled_state_shares": {"O": 0.95, "Si": 0.0, "Hf": 0.04, "Ba": 0.0, "Ta": 0.01}, "lowest_empty_state_shares": {"O": 0.4, "Si": 0.0, "Hf": 0.14, "Ba": 0.0, "Ta": 0.46}, "threshold_shift_V": -0.699, "largest_force_left_eV_per_angstrom": 0.665, "dopants": {"Ba": {"effective_coordination_number": 7.41, "oxygen_bond_angstrom": 2.843, "share_of_its_oxygens_on_Si": 0.24, "share_of_its_oxygens_on_Hf": 0.65}, "Ta": {"effective_coordination_number": 4.81, "oxygen_bond_angstrom": 1.917, "share_of_its_oxygens_on_Si": 0.25, "share_of_its_oxygens_on_Hf": 0.64}}, "Si_O_Si_bridges": 44, "oxygens_on_one_Si": 8, "O_O_bonds": 0}, "structure_from_the_learned_potentials": {"cell_angstrom": [10.5, 10.5, 30.0], "elements": "O O Si O O O O O O Si Si Si Si O O Si O Si O O O Si Si O O Si O O Si O O O O Si O Si Si O O Si O O O O O O O O Si O O O Si O O O O Si Si Si Si O Si Si O O O O O Si O O Hf O O Hf O Hf Hf O O O Hf Hf O O Hf O Hf O Hf O O O Hf O Hf O O O O O Hf O O O O O O O O O O O O O O O O Hf O O Hf Hf O O O Hf O O Hf Hf O O O Hf O O Hf Hf O Hf Hf Hf O Ba O Ba O Ta O O Ta O O O O Ta O O Ta Ta O O Ta O O O O", "tags": "1100100101001000111011101110101010011110011010010110010101100001001110102121212121212111222222121111122122221112111121111112112222112222122121221111111111111111111111111", "positions_angstrom": [[10.294, 5.505, 13.682], [2.879, 9.265, 12.176], [0.344, 5.976, 6.37], [9.718, 9.804, 5.559], [2.936, 2.16, 9.043], [4.152, 6.838, 8.057], [7.251, 0.693, 5.443], [8.986, 4.635, 11.481], [0.529, 8.757, 7.677], [9.272, 8.607, 11.393], [0.458, 9.596, 9.05], [3.5, 6.407, 6.63], [6.658, 5.079, 13.307], [6.832, 5.11, 6.92], [0.654, 3.058, 8.102], [5.507, 4.121, 6.789], [6.991, 0.002, 9.892], [10.367, 1.716, 11.896], [7.736, 5.502, 9.302], [6.113, 8.684, 8.063], [0.51, 0.46, 12.678], [4.11, 3.235, 9.486], [8.048, 5.786, 10.858], [4.323, 5.068, 6.173], [8.796, 7.186, 10.887], [2.915, 8.414, 10.783], [3.295, 4.56, 9.969], [5.189, 3.599, 8.297], [1.307, 2.018, 9.139], [5.562, 2.706, 5.917], [10.441, 8.37, 12.474], [8.28, 10.356, 7.646], [6.371, 0.997, 12.235], [6.818, 10.139, 8.33], [4.544, 0.043, 5.527], [9.343, 5.712, 14.975], [2.612, 5.262, 11.266], [8.08, 9.488, 12.043], [8.858, 1.391, 11.353], [5.759, 1.071, 6.08], [3.595, 9.379, 7.677], [2.741, 9.542, 17.197], [4.94, 2.644, 10.761], [9.48, 6.137, 7.3], [1.031, 4.958, 11.384], [8.721, 3.647, 7.65], [3.735, 7.748, 5.668], [1.735, 9.042, 9.895], [0.486, 8.895, 6.043], [10.382, 3.006, 12.874], [9.711, 9.385, 10.036], [1.92, 6.02, 6.848], [4.563, 8.34, 8.481], [6.44, 3.542, 12.836], [1.916, 9.595, 5.598], [6.793, 5.903, 11.905], [0.292, 7.362, 5.474], [7.582, 0.373, 11.352], [5.481, 2.349, 12.262], [8.717, 0.44, 6.175], [3.476, 9.358, 6.049], [0.119, 4.393, 5.891], [10.071, 3.192, 6.886], [10.336, 4.548, 12.381], [9.642, 1.796, 6.173], [0.574, 0.648, 8.673], [2.728, 6.862, 11.108], [10.255, 3.153, 20.658], [3.308, 4.702, 12.597], [8.234, 5.179, 7.787], [0.846, 2.171, 10.676], [5.866, 0.78, 7.676], [6.635, 5.863, 23.03], [6.852, 5.742, 20.852], [4.886, 6.977, 22.739], [8.336, 7.395, 20.213], [6.634, 4.49, 24.502], [4.93, 4.965, 20.331], [1.388, 3.2, 24.13], [2.683, 8.276, 20.106], [3.137, 4.49, 24.501], [6.414, 0.802, 20.959], [8.386, 8.45, 24.126], [1.226, 0.319, 16.798], [1.389, 9.705, 22.544], [0.807, 10.357, 18.803], [10.081, 5.586, 18.168], [9.426, 5.525, 20.219], [3.135, 5.863, 23.028], [3.135, 9.74, 24.502], [10.136, 0.617, 23.026], [10.136, 4.493, 24.503], [3.136, 2.05, 24.557], [6.636, 7.299, 24.555], [0.962, 9.203, 20.479], [1.387, 4.454, 22.546], [7.244, 10.436, 19.373], [6.176, 3.34, 20.15], [2.939, 5.649, 20.859], [8.327, 4.08, 18.345], [1.458, 4.835, 18.735], [8.384, 4.455, 22.548], [8.386, 3.199, 24.13], [6.745, 8.608, 20.481], [10.136, 2.051, 24.554], [3.135, 7.299, 24.553], [4.886, 1.728, 22.74], [10.136, 7.302, 24.554], [8.41, 6.856, 18.187], [2.608, 4.427, 15.395], [7.097, 1.045, 17.646], [8.384, 9.704, 22.542], [10.091, 7.942, 20.943], [1.668, 2.3, 19.262], [8.475, 1.776, 19.599], [4.744, 7.038, 19.527], [8.385, 6.979, 22.739], [4.334, 2.02, 18.211], [5.23, 10.132, 19.017], [4.68, 1.648, 20.091], [0.725, 7.23, 18.255], [3.595, 3.218, 20.733], [2.708, 6.604, 18.844], [6.636, 0.614, 23.03], [3.265, 6.832, 16.918], [4.092, 4.858, 18.489], [10.135, 9.743, 24.496], [1.387, 8.45, 24.126], [4.886, 9.701, 22.545], [1.387, 1.731, 22.739], [8.182, 3.824, 20.416], [1.736, 3.884, 20.526], [4.887, 4.452, 22.544], [6.637, 2.049, 24.556], [6.636, 9.74, 24.501], [4.886, 8.447, 24.129], [9.825, 4.888, 16.283], [8.386, 1.73, 22.739], [3.136, 0.614, 23.03], [3.274, 3.377, 17.222], [1.386, 6.979, 22.738], [4.667, 8.912, 20.457], [10.135, 5.865, 23.03], [4.887, 3.198, 24.128], [5.322, 5.463, 14.19], [5.911, 6.491, 16.678], [7.828, 5.374, 14.397], [5.221, 0.616, 15.956], [7.831, 2.681, 15.59], [8.884, 8.519, 16.983], [4.596, 8.574, 15.209], [2.186, 1.949, 16.43], [3.977, 4.033, 14.289], [7.187, 8.926, 16.601], [10.324, 0.387, 20.988], [3.379, 0.29, 20.903], [4.821, 3.341, 15.917], [1.379, 9.325, 13.294], [4.347, 8.601, 10.055], [10.009, 9.827, 16.278], [2.926, 8.302, 15.776], [10.452, 1.543, 19.483], [9.23, 7.231, 15.56], [1.822, 7.723, 14.303], [8.3, 2.445, 17.256], [10.092, 1.766, 17.488], [1.938, 10.138, 14.917], [8.789, 9.205, 18.91], [4.311, 2.262, 13.407]]}, "structure_after_r2SCAN": {"cell_angstrom": [10.5, 10.5, 30.0], "elements": "O O Si O O O O O O Si Si Si Si O O Si O Si O O O Si Si O O Si O O Si O O O O Si O Si Si O O Si O O O O O O O O Si O O O Si O O O O Si Si Si Si O Si Si O O O O O Si O O Hf O O Hf O Hf Hf O O O Hf Hf O O Hf O Hf O Hf O O O Hf O Hf O O O O O Hf O O O O O O O O O O O O O O O O Hf O O Hf Hf O O O Hf O O Hf Hf O O O Hf O O Hf Hf O Hf Hf Hf O Ba O Ba O Ta O O Ta O O O O Ta O O Ta Ta O O Ta O O O O", "tags": "1100100101001000111011101110101010011110011010010110010101100001001110102121212121212111222222121111122122221112111121111112112222112222122121221111111111111111111111111", "positions_angstrom": [[10.314, 5.457, 13.72], [2.884, 9.272, 12.108], [0.344, 5.976, 6.37], [9.718, 9.804, 5.559], [2.946, 2.127, 8.999], [4.152, 6.838, 8.057], [7.251, 0.693, 5.443], [8.953, 4.732, 11.517], [0.529, 8.757, 7.677], [9.223, 8.642, 11.371], [0.458, 9.596, 9.05], [3.5, 6.407, 6.63], [6.602, 5.155, 13.271], [6.832, 5.11, 6.92], [0.654, 3.058, 8.102], [5.507, 4.121, 6.789], [6.971, 0.009, 9.889], [10.348, 1.725, 11.836], [7.726, 5.473, 9.298], [6.113, 8.684, 8.063], [0.442, 0.428, 12.582], [4.084, 3.232, 9.454], [8.0, 5.841, 10.843], [4.323, 5.068, 6.173], [8.686, 7.269, 10.79], [2.926, 8.407, 10.738], [3.223, 4.542, 9.897], [5.189, 3.599, 8.297], [1.318, 2.014, 9.122], [5.562, 2.706, 5.917], [10.387, 8.31, 12.429], [8.28, 10.356, 7.646], [6.37, 1.072, 12.219], [6.818, 10.139, 8.33], [4.544, 0.043, 5.527], [9.306, 5.556, 14.973], [2.58, 5.264, 11.204], [8.076, 9.562, 12.055], [8.84, 1.445, 11.262], [5.759, 1.071, 6.08], [3.595, 9.379, 7.677], [2.859, 9.681, 16.967], [4.92, 2.67, 10.727], [9.48, 6.137, 7.3], [1.002, 4.965, 11.369], [8.721, 3.647, 7.65], [3.735, 7.748, 5.668], [1.741, 9.035, 9.865], [0.486, 8.895, 6.043], [10.341, 3.002, 12.833], [9.712, 9.42, 10.034], [1.92, 6.02, 6.848], [4.563, 8.34, 8.481], [6.386, 3.629, 12.783], [1.916, 9.595, 5.598], [6.739, 5.984, 11.874], [0.292, 7.362, 5.474], [7.569, 0.428, 11.333], [5.451, 2.41, 12.231], [8.717, 0.44, 6.175], [3.476, 9.358, 6.049], [0.119, 4.393, 5.891], [10.071, 3.192, 6.886], [10.317, 4.554, 12.372], [9.642, 1.796, 6.173], [0.574, 0.648, 8.673], [2.698, 6.858, 11.021], [10.325, 3.036, 20.441], [3.326, 4.745, 12.517], [8.234, 5.179, 7.787], [0.869, 2.193, 10.657], [5.866, 0.78, 7.676], [6.631, 5.736, 22.779], [6.803, 5.68, 20.656], [4.882, 6.849, 22.488], [8.288, 7.278, 20.221], [6.63, 4.363, 24.251], [4.912, 4.878, 20.12], [1.384, 3.072, 23.879], [2.576, 8.304, 19.811], [3.133, 4.363, 24.25], [6.46, 0.642, 20.648], [8.382, 8.322, 23.875], [1.319, 0.397, 16.523], [1.385, 9.578, 22.292], [0.944, 10.428, 18.522], [9.874, 5.541, 18.025], [9.396, 5.362, 20.074], [3.131, 5.736, 22.776], [3.132, 9.613, 24.251], [10.132, 0.489, 22.775], [10.132, 4.366, 24.252], [3.132, 1.922, 24.306], [6.632, 7.172, 24.304], [0.73, 9.075, 20.111], [1.384, 4.327, 22.295], [7.313, 10.281, 18.99], [6.17, 3.255, 19.961], [2.958, 5.594, 20.655], [8.254, 4.037, 18.194], [1.299, 5.09, 18.645], [8.38, 4.327, 22.296], [8.382, 3.072, 23.878], [6.738, 8.545, 20.157], [10.132, 1.924, 24.303], [3.131, 7.172, 24.301], [4.882, 1.601, 22.488], [10.132, 7.175, 24.303], [8.294, 6.811, 18.229], [2.602, 4.552, 15.351], [7.062, 1.208, 17.468], [8.38, 9.577, 22.291], [10.126, 7.692, 20.882], [1.601, 2.511, 18.713], [8.553, 1.672, 19.358], [4.692, 7.011, 19.314], [8.382, 6.852, 22.487], [4.301, 1.957, 17.964], [5.235, 10.072, 18.715], [4.755, 1.572, 19.82], [0.358, 7.455, 18.025], [3.555, 3.129, 20.426], [2.725, 6.633, 18.68], [6.632, 0.486, 22.778], [3.233, 6.958, 16.786], [3.978, 4.852, 18.307], [10.131, 9.615, 24.244], [1.383, 8.322, 23.875], [4.882, 9.574, 22.294], [1.384, 1.604, 22.488], [8.2, 3.637, 20.228], [1.73, 3.88, 20.25], [4.883, 4.325, 22.293], [6.633, 1.922, 24.304], [6.633, 9.613, 24.25], [4.883, 8.32, 23.877], [9.678, 4.545, 16.194], [8.382, 1.603, 22.487], [3.132, 0.487, 22.779], [3.204, 3.328, 17.087], [1.382, 6.852, 22.486], [4.644, 8.929, 20.189], [10.131, 5.738, 22.779], [4.883, 3.071, 23.877], [5.29, 5.57, 14.161], [5.982, 6.742, 16.666], [7.801, 5.401, 14.347], [5.274, 0.758, 15.686], [7.769, 2.579, 15.279], [9.31, 8.445, 17.118], [4.758, 8.606, 15.117], [2.269, 1.981, 16.004], [3.962, 4.118, 14.246], [7.545, 9.081, 17.074], [10.424, 0.356, 20.723], [3.458, 0.245, 20.652], [4.824, 3.403, 15.822], [1.353, 9.296, 13.177], [4.371, 8.6, 10.051], [10.25, 9.624, 16.047], [3.038, 8.405, 15.594], [10.494, 1.506, 19.183], [9.276, 6.98, 15.783], [1.883, 7.733, 14.186], [8.32, 2.492, 16.938], [10.054, 1.656, 17.175], [2.048, 10.17, 14.697], [9.145, 9.219, 19.015], [4.283, 2.318, 13.364]]}, "run_times": ["melt and quench of 2 cells with the learned potential PET-MAD, 64 runs (169 atoms): 2,035 to 5,130 s each on 4 vCPUs (AMD EPYC, Intel Xeon).", "r²SCAN relaxation, 128 runs (169 atoms): 124 to 1,449 s each on 16 vCPUs (AMD EPYC, Intel Xeon).", "HSE06 single point, 4 runs (169 atoms): 440 to 736 s each on 16 vCPUs (AMD EPYC, Intel Xeon)."]}